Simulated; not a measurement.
{"formula": "MnCr2O4", "space_group": "Fd-3m", "property": "dielectric response", "method": {"name": "PBEsol+U (U = 2.8 eV on Cr and 3.9 eV on Mn) perturbation theory, at 0 K, in its magnetic order", "program": "dft", "known_error": "In our tests of PBEsol on magnetic insulators, nearly all with a U, the electronic permittivity was typically 17% above the measured one (17 crystals, whose mean errors ran from 5 to 40%), and the static one typically 15% off, mostly too high, and at worst by about 43% (19, many measured at room temperature)."}, "notes": ["The indices and the reflectance, at normal incidence, hold well below the gap and above the vibrations, and the polarisability is by Clausius and Mossotti's relation.", "Tensors have x along a and y in the plane of a and b, and a Born tensor is that of the atom at its site's listed position, with a row for each direction of the field.", "The listed frequencies are harmonic, at Γ and transverse, with each degenerate set given once. Stability away from Γ wasn't calculated.", "The remaining notes are on the crystal's structure and ground state.", "In our tests on oxides, the gap in r²SCAN with a U missed measured ones by 0.5 eV on average, and was about as often too wide as too narrow.", "r²SCAN+U can choose the wrong magnetic order, or give one to a crystal that really has none."], "caution": "Some of these results are doubtful; see the notes after them.", "values": {"static_permittivity": 10.3, "electronic_permittivity": 5.19, "ionic_permittivity": 5.07, "refractive_index": 2.28, "principal_refractive_indices": [2.279, 2.279, 2.279], "birefringence": 0.0, "reflectance_below_the_gap": 0.152, "electronic_polarisability_Å3_per_formula_unit": 10.5, "static_permittivity_tensor": [[10.3, 0, 0], [0, 10.3, 0], [0, 0, 10.3]], "electronic_permittivity_tensor": [[5.19, 0, 0], [0, 5.19, 0], [0, 0, 5.19]], "born_charges_e": [{"site": "Mn", "mean": 2.34}, {"site": "Cr", "mean": 3.0, "tensor": [[3.0, 0.66, 0.66], [0.66, 3.0, 0.66], [0.66, 0.66, 3.0]]}, {"site": "O", "mean": -2.09}], "infrared_active_frequencies_cm-1": [198, 380, 464, 576], "permittivity_that_each_adds": [0.69, 0.51, 3.07, 0.79], "other_optical_frequencies_cm-1": [189, 190, 319, 411, 435, 442, 461, 483, 492, 575, 626, 666], "highest_polar_longitudinal_frequency_cm-1": 675}, "structure": {"origin_choice": 2, "cell": {"a": 8.45}, "sites": [["Mn", "8a", 0.125, 0.125, 0.125], ["Cr", "16d", 0.5, 0.5, 0.5], ["O", "32e", 0.2641, 0.2641, 0.2641]], "relaxed_in": "r²SCAN+U (U = 1.7 eV on Mn and 1 eV on Cr)", "starting_structure": "a measured one from the Crystallography Open Database"}, "ground_state": {"method": "r²SCAN+U", "program": "dft", "energy_above_hull_meV_per_atom": 0, "magnetic_order": "ferrimagnetic"}, "notes_on_the_results": {"notes": ["Perturbation theory here doesn't take r²SCAN+U with spin, so the crystal was relaxed again in PBEsol+U, with a U of 2.8 eV on Cr and 3.9 eV on Mn. These results are for that crystal, and the structure that is given is the one from which it began. The new cell is 0.3% smaller, and its gap on the k-mesh is 2.58 eV.", "Of the 5.07 that the ions add to the mean permittivity, 3.07 comes from the vibration at 464 cm⁻¹ (kinetic energy 68% O and 31% Cr), 0.79 from that at 576 cm⁻¹ (79% O and 19% Cr) and 0.69 from that at 198 cm⁻¹ (62% Mn, 25% Cr and 13% O). The polar vibrations' mean frequency, weighted by what each adds and taken over inverse squares, is 366 cm⁻¹.", "The lowest optical vibration's kinetic energy is 93% Mn, and the highest one's 100% O.", "The structure's symmetry forbids piezoelectricity.", "The remaining notes are on the crystal's structure and ground state.", "The lowest calculated mixture of competing phases rests on the fitted energy of Cr, with which that metal's compounds are usually off by 0.1 eV for each of its atoms, and seldom by over 0.3. Alloys and other metal-rich compounds of Cr are left out in r²SCAN+U, and one of them might lower the mixture."]}, "run_times": {"this_property": ["PBEsol+U single point, 2 runs (14 atoms, spin-polarised): 13 s (4×4×4 k-mesh) and 17 s (7×7×7 k-mesh) on 4 vCPUs (AMD EPYC).", "PBEsol+U relaxation (14 atoms, 4×4×4 k-mesh, spin-polarised, 4 steps): 34 s on 4 vCPUs (AMD EPYC).", "PBEsol+U single point with band energies, 3 runs (14 atoms, 7×7×7 k-mesh, spin-polarised): from 9 s (bands at 18 k-points) to 27 s (bands at 34 k-points) on 4 vCPUs (AMD EPYC), summing to 56 s.", "PBEsol+U DFPT Γ-point phonons, permittivity and Born charges with their ground state (14 atoms, 5×5×5 k-mesh, spin-polarised): 2.3 min on 16 vCPUs (AMD EPYC).", "Together these used 45 vCPU-minutes."]}}